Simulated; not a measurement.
{"what": "Modifying a surface, as before an etch: added HCl, on Ge(100)-(2×1), with one H on each dimer atom", "coverage": "4 HCl molecules in the cell, which is 3.1 per nm², or 1/2 for each (1×1) cell of the unreconstructed face", "series": "The coverage changes, through 1, 2, 3, 4 and 6 in the cell.", "method": "Plane-wave PAW DFT in our DFT code, with a smooth cutoff centred on 570 eV, a Γ-centred 3×3 mesh, a dipole correction, and Gaussian smearing of 0.02 eV, extrapolated to zero. Slabs and gases were relaxed in r²SCAN+rVV10. RPBE, rev-vdW-DF2 and HSE06 are single points on the r²SCAN+rVV10 structures and lattice, and of those only rev-vdW-DF2 has dispersion. The cell keeps the untreated lattice, so a modified layer can be strained. Energies have no zero-point, thermal or spin–orbit terms, and none is a barrier. Each slab's energy had a search for lower electronic states, spin-polarised ones included (a lighter one in HSE06). Each gas is the lowest of a few shapes, in each functional's own lowest spin, which needn't be the measured ground state.", "starting_surface": "Ge₅₆H₂₄, over 128.0 Å². The slab was cut from the bulk crystal, with 7 atomic layers and an H-capped back. The lowest 2 layers and their H are held.", "search": "Basin hopping with short anneals, on the learned potentials PET-MAD-XS and PET-MAD-S (1.6), which have no spin, tried 9,892 structures, with the added atoms on the surface, in its bonds and beneath it. From the lowest, 400 more were tried on another learned potential. The lowest structures on like materials, at a lower coverage (repeated at other sites), with other added elements and at a lower coverage (with whole molecules added) were also tried here, first on a learned potential. The structure shown was missed by this coverage's own search, and made from the lowest on a material with other elements of the same groups. The surface's own atoms could move, but none was added or lost. A structure didn't count if a molecule had come off (but for a hydride that hydrogen bonds hold), if two like added atoms had bonded, if one lay among the held atoms, or if it stood over 6 Å above the starting top. DFT calculated 23 of them and relaxed 23, with PET-MAD-S choosing the optimiser's steps. The lowest in this cell needn't be the real surface's form, nor one that it can reach.", "known_errors": "This kind's check against measurements passed for structures, and missed for energies and levels. In r²SCAN+rVV10, 25 bond lengths of adatoms on metals, Si and Ge were off by a mean 1.3% (0.03 Å), and the commonest site was right in all 30 layers, though for I on Ni(100) the lowest structure was a rebuilt one, and not the measured overlayer. It overbound H, O, Cl and I on metals by a mean 12% of the bond to the free atom (0.41 eV in 14 cases, against a mark of 8%), and by 28% in the four with a halogen. On those 14, rev-vdW-DF2 erred by 12% and RPBE by 5%. They take the lowest calculated coverage, which can be below the measured one. In r²SCAN+rVV10, eight changes of a work function, ionisation energy or electron affinity were off by a mean 38% (0.51 eV, against a mark of 25%), and 11 of 12 measured signs were right. The largest error was 87% (2.6 eV), for O on diamond, where the search found a rebuilt layer that the real surface needn't have. No binding energy was checked on a semiconductor. Against nine measured enthalpies of reactions among main-group gases, the bare electronic energies were off by a mean 2% (0.16 eV) in r²SCAN+rVV10, 8% in RPBE, 5% in rev-vdW-DF2 and 2% in HSE06. Against four of tungsten's fluorides, which also lack spin–orbit coupling, r²SCAN+rVV10 overbound by a mean 7% (0.9 eV). Removal energies haven't been checked against measurements, and aren't etch rates. They can jump by several eV between coverages, with how well the hole heals. Of about 1,600 whose remaining atoms another calculation also reached, a fifth were over 10% lower with the rest in its lowest known form. RPBE's removal energies can be far below the others'. In one test each on Si, TiN and HfO₂, relaxing the slabs in RPBE at its own volume raised them by 1, 5 and 19% (up to 0.65 eV), which closed under a fifth of that difference. A second search, twice as hard and from another seed, ended over 0.05 eV a cell above or below the first in 3 of 78 plain overlayers, and in 33 of 76 rebuilt layers. Those 33 differed by a median 3% of the mean reaction energy (0.04 eV), and four by over 10%. On the same structures and one k-point, VASP differed from our DFT code by a mean 0.7% in both 173 reaction energies (0.01 eV) and 100 removal energies (0.03 eV). Lower structures can still have been missed. A rebuilt layer's shift of levels depends on the structure that its search ended in, which all the methods share. In 76 such layers a second search moved it by a mean 22% (0.24 eV) in r²SCAN+rVV10, and by up to 2 eV, with a change of sign. It moved 78 plain overlayers' shifts by a mean 4%, and seven of those by 0.05 to 0.5 eV.", "lowest_structure_in_r²SCAN+rVV10": "Back bonds broken in the cell: 4. Added atoms that lie beneath a neighbour: 0. Atoms other than H, N, O, S and halogens that lie over 1.2 Å from the starting places that they best match: 1 Ge (up to 4.3 Å; 1 lifted by over 1.5 Å, and at most 2.3). Still whole: 0 of the 4 HCl.", "reaction_energies_eV (negative is downhill)": [{"reaction": "HCl(g) → HCl(surface, split or whole)", "mean_from_the_starting_surface": {"r²SCAN+rVV10": -0.54, "RPBE": -0.09, "rev-vdW-DF2": -0.44, "HSE06": -0.3}, "methods_on_its_sign": "they agree", "mean_from_3_to_4_in_the_cell": {"r²SCAN+rVV10": -0.28, "RPBE": 0.06, "rev-vdW-DF2": -0.17, "HSE06": -0.11}}], "taking_off_an_atom": {"about": "The energy to take one atom of the surface into the gas, alone or with ligands from within 5 Å. PET-MAD-S ranked up to 12 unlike atoms that have enough within that reach, mostly with only their own and the nearest others, and DFT relaxed what the easiest of those left behind. That had no further search, so each value is an upper bound on its reaction's energy in this cell. A lone atom was taken from a modified site. Bonds and moves are net changes, since a like atom can drop into the hole. Only these products were tried.", "from_this_surface": [{"leaves_as": "GeCl₃(g)", "its_unpaired_electrons_in_r²SCAN+rVV10": 1, "energy_eV": {"r²SCAN+rVV10": 2.77, "RPBE": 1.82, "rev-vdW-DF2": 2.6, "HSE06": 2.37}, "methods_on_the_sign": "they agree", "bonds_cut": {"Ge–Ge": 1}, "its_ligands": "It had 3 of its 3 ligands already.", "atoms_tried": 2, "largest_move_of_the_rest_Å": 0.55}, {"leaves_as": "GeCl₂(g)", "its_unpaired_electrons_in_r²SCAN+rVV10": 0, "energy_eV": {"r²SCAN+rVV10": 1.2, "RPBE": 0.33, "rev-vdW-DF2": 0.89, "HSE06": 0.78}, "methods_on_the_sign": "they agree", "bonds_cut": {"Ge–Cl": 1, "Ge–Ge": 1}, "net_bonds_gained_by_the_rest": {"Ge–Cl": 1}, "its_ligands": "It had 2 of its 2 ligands already.", "atoms_tried": 6, "largest_move_of_the_rest_Å": 2.2}], "from_the_starting_surface": [{"leaves_as": "GeH(g)", "its_unpaired_electrons_in_r²SCAN+rVV10": 1, "energy_eV": {"r²SCAN+rVV10": 5.78, "RPBE": 4.53, "rev-vdW-DF2": 5.07, "HSE06": 5.62}, "methods_on_the_sign": "they agree", "bonds_cut": {"Ge–Ge": 3}, "its_ligands": "It had 1 of its 1 ligand already.", "atoms_tried": 3, "largest_move_of_the_rest_Å": 1.47, "with_the_rest_in_its_lowest_known_form": {"about": "Another calculation reached a lower structure of the remaining atoms, by taking GeI off the surface with H replaced by I (1 in the cell). Getting there from this one may take several hops, which weren't calculated.", "energy_eV": {"r²SCAN+rVV10": 5.58, "RPBE": 4.3, "rev-vdW-DF2": 4.84, "HSE06": 5.41}}}]}, "the_modified_layer": {"about": "All in r²SCAN+rVV10, as means over each group. For the surface's own atoms, two numbers are the values before and after the modification. Bonds are judged by distance. A back bond joins two of the starting surface's atoms, other than H and terminal groups, and counts as broken once it's 25% longer or another atom has gone into it. ICOHP (more negative for a stronger covalent bond, and not a bond energy) and the bond order ICOBI come from our DFT code's own, still provisional projection, and compare only between bonds of the same elements. Bader's charges are left out where their basins are in doubt. Löwdin's depend on the projection, and show only trends.", "added_atoms": [{"atoms": "4 Cl, bonded to 1 Ge", "height_over_those_Å": 0.92, "Bader_charge_e": -0.55, "Löwdin_charge_e": -0.25, "Cl–Ge": {"length_Å": 2.167, "ICOHP_eV": -6.27, "ICOBI": 0.86}}, {"atoms": "4 H, bonded to 1 Ge", "height_over_those_Å": 0.59, "Bader_charge_e": -0.31, "Löwdin_charge_e": -0.03, "H–Ge": {"length_Å": 1.531, "ICOHP_eV": -6.01, "ICOBI": 0.92}}], "lowest_and_highest_added_atom_over_the_starting_top_Å": [-1.8, 2.23], "mean_distance_to_the_nearest_like_added_atom_Å": {"Cl": 3.98, "H": 3.87}, "the_surface's_atoms": [{"atoms": "1 Ge, bonded to 1 Cl of the added atoms", "rise_Å": 0.06, "Bader_charge_e": [0.31, 0.77], "change_of_Löwdin_charge_e": 0.29, "back_bonds_an_atom": {"before": 3.0, "kept": 2.0, "broken": 1.0}, "kept_back_bonds": {"to": "Ge", "length_Å": [2.448, 2.434], "ICOHP_eV": [-5.22, -5.32], "ICOBI": [0.906, 0.888]}}, {"atoms": "1 lifted Ge, bonded to 3 Cl of the added atoms", "rise_Å": 2.29, "Bader_charge_e": [0.31, 1.37], "change_of_Löwdin_charge_e": 0.69, "back_bonds_an_atom": {"before": 3.0, "kept": 1.0, "broken": 2.0}, "kept_back_bonds": {"to": "Ge", "length_Å": [2.496, 2.44], "ICOHP_eV": [-4.79, -5.24], "ICOBI": [0.886, 0.824]}}, {"atoms": "4 Ge, bonded to 1 H of the added atoms", "rise_Å": 0.09, "Bader_charge_e": [0.23, 0.57], "change_of_Löwdin_charge_e": 0.09, "back_bonds_an_atom": {"before": 3.2, "kept": 2.2, "broken": 1.0}, "kept_back_bonds": {"to": "Ge", "length_Å": [2.45, 2.423], "ICOHP_eV": [-5.2, -5.36], "ICOBI": [0.901, 0.92]}}], "broken_back_bonds_in_the_cell": 4}, "levels_eV": {"about": "The edges are the highest filled and lowest empty levels on the mesh, from the vacuum over the top face. The whole slab's are often states of its untreated back, so the upper half's take only levels with a third or more of their weight above about the starting slab's middle, and can jump by 1 eV or more as a level crosses that share. They are a thin slab's, which may be surface states, and aren't the bulk's ionisation energy or electron affinity.", "edges": {"r²SCAN+rVV10": {"before": {"whole_slab": [-4.92, -3.54], "upper_half": [-4.92, -3.54]}, "after": {"whole_slab": [-5.75, -4.14], "upper_half": [-5.75, -4.14]}}, "HSE06": {"before": {"whole_slab": [-5.09, -3.35], "upper_half": [-5.09, -3.35]}, "after": {"whole_slab": [-5.96, -3.98], "upper_half": [-5.96, -3.98]}}}, "rise_of_the_vacuum_level_over_the_held_atoms'_potential": {"r²SCAN+rVV10": 0.84, "RPBE": 0.82, "rev-vdW-DF2": 0.82, "HSE06": 0.87}}, "other_structures": {"others_that_r²SCAN+rVV10_relaxed_to_within_0.01_to_0.2_eV_a_cell": 7, "some_with_other_sites_or_bonds (which needn't be the next lowest)": [{"r²SCAN+rVV10_energy_above_this_one_eV_a_cell": 0.06, "added_atoms": "4 Cl bonded to 1 Ge; 4 H bonded to 1 Ge. Broken bonds of the surface's own: 5. New ones: 1."}]}, "structure": {"about": "Relaxed in r²SCAN+rVV10, in Cartesian Å, and without its 48 deepest atoms.", "cell": [[11.313, 0.0, 0.0], [0.0, 11.313, 0.0], [0.0, 0.0, 30.0]], "added": ["Cl 9.18 7.47 14.94", "Cl 8.60 10.77 14.14", "Cl 6.03 8.47 14.02", "Cl 1.64 4.07 12.60", "H 10.21 1.18 12.00", "H 3.98 7.37 11.98", "H 6.94 10.14 11.62", "H 0.62 6.28 10.91"], "others": ["Ge 8.13 8.74 13.56", "H 5.78 5.49 12.72", "H 8.30 2.94 12.71", "H 5.30 0.36 12.66", "H 0.59 10.75 12.58", "H 2.28 9.10 12.56", "H 3.68 1.96 12.33", "H 9.87 7.15 11.60", "Ge 11.19 0.15 11.43", "Ge 2.99 8.39 11.41", "Ge 2.88 2.79 11.32", "Ge 5.84 11.17 11.32", "Ge 6.17 5.11 11.28", "Ge 8.78 8.18 11.27", "Ge 7.92 3.32 11.27", "H 10.63 5.04 10.94", "Ge 9.91 9.94 10.02", "Ge 4.24 9.91 10.01", "Ge 7.08 6.99 10.00", "Ge 1.48 7.15 10.00", "Ge 1.39 1.40 10.00", "Ge 9.77 4.21 9.99", "Ge 7.00 1.48 9.98", "Ge 4.30 4.23 9.97", "Ge 5.65 8.47 8.62", "Ge 8.47 0.04 8.62", "Ge 11.27 2.83 8.62", "Ge 2.85 5.68 8.62", "Ge 0.02 8.52 8.60", "Ge 2.82 11.31 8.59", "Ge 8.52 5.68 8.51", "Ge 5.60 2.80 8.49"]}, "run_times": ["r²SCAN+rVV10 relaxation of the starting surface in our DFT code, with other functionals' single points (80 atoms): 1,788 s on 16 vCPUs (Intel Xeon).", "r²SCAN+rVV10 relaxations of a gas in our DFT code, with other functionals' single points, 4 runs (2 to 4 atoms): 291 to 582 s each on 8 vCPUs (AMD EPYC).", "relaxations with the treatment undone, on the learned potential PET-MAD-S (1.6): 20 s on 16 vCPUs (AMD EPYC 9755).", "r²SCAN+rVV10 relaxations of the surfaces that products leave behind, in our DFT code, with other functionals' single points, 2 runs (78 to 84 atoms): 3,663 to 8,204 s each on 16 vCPUs (AMD EPYC 9755, Intel Xeon).", "HSE06 single points in our DFT code, from r²SCAN+rVV10's states, 2 runs (80 to 88 atoms): 100 to 130 s each on one H100.", "a look for atoms to remove, on the learned potential PET-MAD-S (1.6), 2 runs: 20 to 40 s each on 16 vCPUs (Intel Xeon).", "basin hopping on the learned potentials PET-MAD-XS and PET-MAD-S (1.6), 2 runs (88 atoms): 1,257 to 2,157 s each on 16 vCPUs (AMD EPYC).", "random changes to structures, with no calculation, 2 runs: 5 to 6 s each on 4 vCPUs (AMD EPYC, Intel Xeon).", "relaxations with a learned potential, and not DFT, 6 runs (88 atoms): 1 to 16 s each on one shared H100.", "r²SCAN+rVV10 relaxations of a coverage's candidates in our DFT code, with other functionals' single points, 2 runs (88 atoms): 1,379 to 4,545 s each on 16 vCPUs (Intel Xeon, Intel Xeon 6975P-C)."]}